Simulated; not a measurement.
{"formula": "La3Pd4Ge2", "space_group": "C2/m", "property": "relaxed structure and formation energy", "method": {"name": "r²SCAN", "program": "dft", "known_error": "On alloys and other crystals with few anions or none in our tests, it missed measured formation enthalpies by 0.05 eV per atom and volumes by 1.5% on average. Its competing phases and elements may have used any of our builds. Put on one zero, their energies agreed within 0.13 meV per atom in nine of ten, but about one magnetic run in fifty ended in another state."}, "notes": ["A learned potential took the relaxation's first steps, and DFT finished it. No distortion of lower symmetry was looked for, except any that an order of spins or orbitals brings, so the crystal may be unstable against one.", "The hull is built from a list of measured and predicted phases of these elements, in the same method. Most of those were relaxed by a learned potential and then loosely by DFT, which in a few left the potential's cell as it was.", "In our tests the cohesive energies of 22 transition metals missed by 0.4 eV per atom on average, and a compound carries its elements' errors in proportion.", "The states at the Fermi level are averaged over about 0.1 eV.", "A label such as La1 counts that element's sites, in the structure's order.", "The formation energy is relative to double hcp La, fcc Pd (ferromagnetic in r²SCAN, unlike the real metal; the moments lower that metal by about 10 meV per Pd atom) and diamond Ge.", "Our list of phases has no other structure of this formula, so none was compared."], "structure": {"cell": {"a": 11.195, "b": 4.39, "c": 8.7, "beta": 105.08}, "sites": [["La", "2a", 0, 0, 0], ["La", "4i", 0.3298, 0, 0.3295], ["Pd", "4i", 0.056, 0, 0.3811], ["Pd", "4i", 0.2832, 0, 0.93], ["Ge", "4i", 0.3955, 0, 0.716]], "relaxed_in": "r²SCAN", "before_relaxation": {"source": "a calculated one from the Alexandria database", "space_group": "C2/m", "cell": {"a": 11.229, "b": 4.423, "c": 8.733, "beta": 107.17}, "sites": [["La", "2a", 0, 0, 0], ["La", "4i", 0.3324, 0, 0.3277], ["Pd", "4i", 0.061, 0, 0.3855], ["Pd", "4i", 0.2855, 0, 0.9308], ["Ge", "4i", 0.3937, 0, 0.716]]}}, "values": {"formation_energy_eV_per_atom": -0.913, "energy_above_hull_meV_per_atom": 54, "cohesive_energy_eV_per_atom": 4.91, "band_gap_eV": 0.0, "states_at_fermi_level_per_eV_per_atom": 0.68, "unenhanced_sommerfeld_coefficient_mJ_per_K2_per_mol_of_atoms": 1.6, "density_g_per_cm3": 7.95, "volume_Å3_per_atom": 22.93, "magnetic_order": "none", "dimensions_of_bonding": 3, "is_polar": false, "nearest_neighbours_Å": {"Pd–Ge": 2.46, "La–Pd": 3.17}, "neighbours": {"La1": "8 Pd (6 at 3.21 and 2 at 3.38 Å) and 4 Ge at 3.28 Å", "La2": "8 Pd at 3.17 to 3.38 Å and 4 Ge (1 at 3.20, 1 at 3.25 and 2 at 3.29 Å)", "Pd1": "2 Ge at 2.46 Å, 1 Pd at 2.68 Å and 6 La (2 at 3.21, 2 at 3.29 and 2 at 3.33 Å)", "Pd2": "1 Ge at 2.50 Å, 2 Pd at 2.71 Å and 6 La (2 at 3.17, 2 at 3.21 and 2 at 3.38 Å)", "Ge": "3 Pd (2 at 2.46 and 1 at 2.50 Å) and 6 La at 3.20 to 3.29 Å"}, "lowest_mixture_of_other_formulas": [{"formula": "LaPdGe", "space_group": "Pnma", "share_of_atoms": 0.648, "formation_energy_eV_per_atom": -1.019, "structure_is_by_analogy": true}, {"formula": "La3Pd5", "space_group": "Fdd2", "share_of_atoms": 0.247, "formation_energy_eV_per_atom": -0.879, "structure_is_by_analogy": true}, {"formula": "La4Pd12Ge", "space_group": "Im-3m", "share_of_atoms": 0.105, "formation_energy_eV_per_atom": -0.857, "structure_is_by_analogy": true}], "energy_above_that_mixture_meV_per_atom": 54}, "notes_on_the_results": {"notes": ["No lower state came from starting with parallel or opposed spins. The first, coarse run had moments, which died in the relaxation."]}, "run_times": {"relaxation_and_ground_state": ["The learned potential PET-MAD, first guess at the structure, which DFT may not use (9 atoms): 15 s on 4 vCPUs (AMD EPYC).", "r²SCAN single point, 3 runs (9 atoms): from 13 s (50 k-points, spin-polarised) to 17 s (192 k-points, light settings) on 4 vCPUs (AMD EPYC), summing to 45 s.", "r²SCAN single point, 9 runs: from 10 s (9 atoms, 180 k-points, spin-polarised, light settings) to 18 s (18 atoms, 96 k-points, spin-polarised, light settings) on 16 vCPUs (AMD EPYC), summing to 2.0 min.", "r²SCAN relaxation, 2 runs (9 atoms, 200 k-points, spin-polarised, 6 steps): 28 to 30 s each on 16 vCPUs (AMD EPYC).", "r²SCAN single point with band energies (9 atoms, 240 k-points, bands at 347 k-points): 22 s on 16 vCPUs (AMD EPYC).", "Together these used 58 vCPU-minutes."]}}